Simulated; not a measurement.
{"formula": "CaZn(SO4)2", "space_group": "P-3", "property": "refractive index and optical absorption", "method": {"name": "r²SCAN by independent particles, moved to HSE06's gap, without excitons, local fields, phonons or spin–orbit coupling", "program": "dft", "known_error": "In our tests on 54 crystals with direct gaps over 1.2 eV, it missed the refractive index measured below the gap by 3% on average, while Abbe numbers were about a quarter too high, and absorption near the edge was often only half the measured."}, "notes": ["The onsets share the error of HSE06's gap. In our tests on 19 crystals other than halides to which it gave over 6 eV, HSE06 missed the measured gap, mostly an edge of absorption, by 0.65 eV on average, and was usually too narrow.", "Coordinates of k are in the reciprocal axes of the conventional cell.", "The remaining notes are on the crystal's structure and ground state.", "The gap in r²SCAN is typically 20 to 30% too narrow, by our tests."], "structure": {"cell": {"a": 4.957, "c": 6.814}, "sites": [["Ca", "1a", 0, 0, 0], ["Zn", "1b", 0, 0, 0.5], ["S", "2d", "1/3", "2/3", 0.2319], ["O", "2d", "1/3", "2/3", 0.0161], ["O", "6g", 0.1015, 0.3505, 0.3002]], "relaxed_in": "r²SCAN", "starting_structure": "a calculated one from the Alexandria database"}, "values": {"refractive_index_at_long_wavelengths": 1.65, "electronic_permittivity": 2.72, "refractive_index_at_589_nm": 1.66, "refractive_index_at_589_nm_by_polarisation": {"across c": 1.66, "along c": 1.67}, "birefringence_at_long_wavelengths": 0.011, "birefringence_at_589_nm": 0.011, "abbe_number": 76, "onset_of_direct_absorption_at_1_per_μm_eV": 7.94, "onset_above_band_gap_eV": 0.67, "onset_of_direct_absorption_at_10_per_μm_eV": 8.62, "direct_absorption_at_589_nm_per_μm": 0, "efficiency_of_an_ideal_solar_cell_0.5_μm_thick_by_direct_absorption_percent": 0.0}, "ground_state": {"method": "r²SCAN", "program": "dft", "energy_above_hull_meV_per_atom": 55, "magnetic_order": "none"}, "notes_on_the_results": {"notes": ["Every transition is moved up by 1.30 eV, which makes the least direct gap 7.56 eV, as in HSE06. The band gap in HSE06 is 7.27 eV, and without phonons nothing is absorbed between the two.", "The transition across r²SCAN's least direct gap, at a point near k = (0, 0, 0.08), is weak: its Kane energy 2|p|²/m is 0.23 eV, as a mean over polarisations (0.34 across c and 0.00 along c). That is summed over the 2 transitions within about 0.03 eV of the lowest. The first transition at that point whose mean Kane energy is 1 eV or more lies 1.22 eV higher.", "Direct absorption that is under 1 per μm, but can still matter in a thick piece, begins at the least direct gap of 7.56 eV.", "Some polarisation reaches 1 per μm at 7.76 eV, and at 8.15 eV all of them do, a spread of 0.39 eV. By axis, it is first reached at 7.76 eV across c and 8.15 eV along c.", "Up to 15 eV, the mean ε₂, smoothed by 0.1 eV, has peaks of 3.0 at 9.2 eV, 4.1 at 11.7 eV and 3.0 at 14.8 eV."]}, "run_times": {"this_property": ["HSE06 single point with band energies (12 atoms, 36 k-points, bands at 4 k-points): 14 s on 16 vCPUs (AMD EPYC).", "r²SCAN single point with independent-particle optics (12 atoms, 150 k-points, 75-point k-mesh for the optics, 82 bands, k·p interpolation between the k-points): 33 s on 4 vCPUs (AMD EPYC).", "r²SCAN single point with independent-particle optics (12 atoms, 150 k-points, 1 k-point for the optics, 29 empty bands): 10 s on 4 vCPUs (AMD EPYC).", "Together these used 6.6 vCPU-minutes."]}}